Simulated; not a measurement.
{"material": "amorphous BTaO₄ on monolayer WS₂", "family": "amorphous insulators on monolayer channels", "design": {"channel": "WS2", "host": "Ta", "guest": "B", "share": 0.5, "nitrogen": 0}, "what": "band alignment of amorphous BTaO₄ and monolayer WS₂, as the mean of 16 stacks", "method": "A stack is periodic, with one perfect trigonal prismatic sheet of 12 formula units between the two faces of a film of the insulator. The film was melted and quenched alone by the learned potential PET-MAD, with every mass set to 25 u, and four hydrogens on each face, which extra anions balance (two H₂O in an oxide). Restraints kept it within 21 Å, the anions apart, and each hydrogen on an anion near its face. That potential, with D3's dispersion, laid the sheet on the film and set the stack's height. Then r²SCAN+rVV10 relaxed its atoms for up to about eight steps at Γ, and r²SCAN at one other k-point lined up the sheet and the film's middle by the potentials at their atoms. The insulator's edges are medians over 6 cells of the glass alone, which PET-MAD quenched and r²SCAN relaxed. They are from PBE0 with 1/ε∞ of exact exchange, in one snapshot of PET-MAD's zero-point and 300 K vibrations. The sheet is cut from the 2H crystal, as r²SCAN+rVV10 relaxes that. Its edges are the free sheet's in HSE06, each moved as spin–orbit coupling moves r²SCAN's. The code is our DFT code, but for the crystal, the spin–orbit shifts and the glass's ε∞, which are VASP's. The optical permittivity is from r²SCAN in VASP.", "check_against_measurements": {"summary": "This method failed its check, against 20 barriers for holes by photoemission on MoS₂ and WS₂ of one or more layers. A change of insulator was 1.31 eV off (root mean square), where 0.5 was allowed and predicting no change gives 1.28. The values were 1.0 eV off, and the worst, one each of TiO₂ and ZnO, 2.5 eV. Three changes of channel on silica were 0.95 eV off, against 0.57. Six conduction edges by internal photoemission were from 0.4 eV too low to 1.4 eV too high. These figures are from before hydrogen was tethered to the anions in the melt. The channel's gap, which the barrier for electrons subtracts, is unchecked, as are the density, the permittivity and the bonds.", "properties": {}}, "caveats": ["The barriers rest on the dipoles of the film's faces, which the potential and the assumed amount of hydrogen set, and the standard errors leave that out. The potential feels no long-range field, and nothing keeps a film unpolarised. So a stack's barriers are for the film's middle, between faces whose own can differ by 2 eV. An insulator that is grown on a sheet may meet it quite differently, and its screening of the sheet's gap isn't included.", "A stack has a gap if r²SCAN gives it over 0.3 eV at its one k-point. The others are averaged in, and the mean is unsound if they are the majority.", "By our own rule, a cell is partly crystallised if its cations' strongest Bragg peak is over half a perfect crystal's. Glassy ones have 0.15 to 0.4 of it, and some lie between.", "The hybrid's gaps of these glasses can miss those of real films by about 2 eV either way. Silica's is 9.9 eV against a measured 8.9 (Afanas'ev and Stesmans, 2000).", "The quick quench leaves defects in some films, such as molecules of water, or silicon with under four anions."], "percent_of_stacks_with_a_gap": 100.0, "channel_gap_ev": 2.09, "values": {"electron_barrier_ev": 1.041, "hole_barrier_ev": 3.39, "insulator_gap_ev": 6.521, "density_g_cm3": 4.902, "optical_permittivity": 3.141}, "standard_errors_of_sampling": {"electron_barrier_ev": 0.131, "hole_barrier_ev": 0.098, "insulator_gap_ev": 0.109, "density_g_cm3": 0.069, "optical_permittivity": 0.039}, "standard_deviation_between_stacks_ev": 0.312, "with_the_glass_edges_from": {"r2scan": {"electron_barrier_ev": 0.075, "hole_barrier_ev": 1.949}, "hse06": {"electron_barrier_ev": 0.423, "hole_barrier_ev": 2.685}, "dielectric_dependent_pbe0_at_rest": {"electron_barrier_ev": 1.04, "hole_barrier_ev": 3.514}}, "partly_crystallised_but_counted_with_the_rest": {"stacks": "0 of 16", "cells_of_the_glass": "0 of 6"}, "estimate_for_four_sheets": {"how": "No such stack was calculated. Four free sheets' edges are placed by the potentials at their outermost sheet's atoms, in the monolayer's line-up. They are from a 6×6 k-mesh, which can widen the gap by about 0.1 eV.", "electron_barrier_ev": 1.076, "hole_barrier_ev": 3.771, "channel_gap_ev": 1.674}, "definitions": "The barrier for holes is the channel's valence edge less the insulator's, and that for electrons is the insulator's conduction edge less the channel's. By our own rule, the glass's valence edge passes over one filled level for every 20 anions, which in oxides usually puts it 0.2 to 0.7 eV under the highest, and with nitrogen can put it further. Its conduction edge passes over up to as many empty levels that are spread over fewer than ten atoms.", "run_times": ["r²SCAN and HSE06 on the channel in our DFT code, 2 runs (3 to 12 atoms): 22 to 28 s each on 16 vCPUs (AMD EPYC, Intel Xeon).", "melt, quench and vibrations of the glass with PET-MAD, 6 runs (108 atoms): 2,777 to 2,928 s each on 4 vCPUs (AMD EPYC).", "r²SCAN relaxation of the glass in our DFT code, 6 runs (108 atoms): 196 to 463 s each on 16 vCPUs (AMD EPYC).", "levels of the glass in our DFT code, once with HSE06 and twice with dielectric-dependent PBE0, 6 runs (108 atoms): 207 to 938 s each on 16 vCPUs (AMD EPYC).", "melt and quench of the film with PET-MAD, 16 runs (132 atoms): 1,993 to 2,353 s each on 4 vCPUs (AMD EPYC).", "relaxation of the sheet on the film with PET-MAD and D3, 16 runs (168 atoms): 502 to 789 s each on 4 vCPUs (AMD EPYC).", "r²SCAN+rVV10 relaxation of the stack in our DFT code, 16 runs (168 atoms): 70 to 147 s each on 16 vCPUs (AMD EPYC, Intel Xeon)."]}